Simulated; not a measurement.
{"formula": "AgAu4Zn", "space_group": "C2/m", "property": "plasma frequency and Fermi velocity", "method": {"name": "r²SCAN", "program": "The DFT code and BoltzTraP2 26.3.1", "known_error": "In our tests on 28 metals, its plasma frequencies missed the measured ones by 13% in the median and were mostly too high, most of all in the magnets Fe and FeSn, at 1.7 and 2.6 times the measured."}, "notes": ["BoltzTraP2 interpolated the bands from 12530 irreducible k-points. The sums over the Fermi surface are at 300 K, without spin–orbit coupling. The plasma frequency is Drude's, unscreened. All electrons are taken to have one mean free path λ, which isn't calculated. Correlations that make electrons heavier are left out."], "structure": {"cell": {"a": 4.944, "b": 8.824, "c": 4.909, "beta": 108.34}, "sites": [["Ag", "2a", 0, 0, 0], ["Au", "4g", 0, 0.339, 0], ["Au", "4h", 0, 0.1645, 0.5], ["Zn", "2d", 0, 0.5, 0.5]], "relaxed_in": "r²SCAN", "starting_structure": "a calculated one from the Alexandria database"}, "values": {"plasma_frequency_eV": 8.03, "rms_fermi_velocity_1e5_m_per_s": 12.5, "resistivity_times_mean_free_path_1e-16_ohm_m2": 9.73, "lowest_plasma_frequency_eV": 7.91, "highest_plasma_frequency_eV": 8.19, "resistivity_times_mean_free_path_along_best_axis_1e-16_ohm_m2": 9.47, "resistivity_times_mean_free_path_along_worst_axis_1e-16_ohm_m2": 10.1}, "ground_state": {"method": "r²SCAN", "program": "dft", "energy_above_hull_meV_per_atom": 28, "magnetic_order": "none"}, "notes_on_the_results": {"notes": ["The plasma frequency is 8.19 eV along b, 7.97 at 7° from the normal to the ab plane and 7.91 at 7° from a, with a root mean square of 8.03. On their own k-mesh, these sums have 0.27 states per eV and atom at the Fermi level.", "The resistivity times λ is 9.47 × 10⁻¹⁶ Ω m² along b, 9.64 at 5° from [101] and 10.1 at 5° from [10−1], with a harmonic mean of 9.73."]}, "run_times": {"this_property": ["r²SCAN single point with band energies, 22 runs (6 atoms, 8×8×8 k-mesh): from 7 s (bands at 320 k-points) to 18 s (bands at 1,253 k-points) on 16 vCPUs (AMD EPYC), summing to 4.8 min.", "BoltzTraP2, band interpolation and Boltzmann transport, 3 runs (6 atoms, 5 bands): from 16 s (222 irreducible k-points) to 22 s (1,567 irreducible k-points) on 4 vCPUs (Intel Xeon), summing to 54 s.", "BoltzTraP2, band interpolation and Boltzmann transport, 2 runs (6 atoms, 5 bands): 53 s (4,513 irreducible k-points) and 7.9 min (12,530 irreducible k-points) on 32 vCPUs (AMD EPYC).", "Together these used 6.0 vCPU-hours."]}}